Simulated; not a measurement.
{"reaction": "AsPh3 → AsPh2 + Ph", "what": "Loss of Ph from triphenylarsine as a radical, in the gas", "ligands": {"Ph": "phenyl"}, "about": "Each species is calculated as one uncharged molecule in vacuum, in its lowest form found, whatever its form in a real solid, liquid or vapour. Molecules are chosen to fill series, and some have never been made.", "series": ["Loss of Ph from MPh3 as a radical, in the gas", "Loss of X from AsX3 as a radical, in the gas", "Loss of Ph from AsPhZ2 as a radical, in the gas"], "method": {"program": "The DFT code, in Gaussian basis sets, with all electrons and scalar relativity (X2C).", "structures": "Shapes, conformers and spins were searched with the learned potential OrbMol-v2. The lowest few of each spin were then relaxed in PBE0-D3(BJ), which also gave the harmonic vibrations. That used x2c-TZVPPall on C and H, and the energies' basis on other atoms.", "energies": "Single points on those structures, each with a search for lower electronic states, in x2c-TZVPPall (quadruple zeta from K on) with added diffuse functions, and with no counterpoise correction. Open shells are unrestricted, and so is a singlet where that lowers it. Each species has the spin that is lowest in ωB97M-V, which is the main method. ωB97M(2) is a double hybrid.", "CCSD(T)": "On restricted Hartree–Fock orbitals, in x2c-TZVPPall, plus MP2's change on going to x2c-QZVPPall with added diffuse functions. Hf to Hg instead have cc-pwCVTZ-PP and cc-pwCVQZ-PP, with core potentials. The valence is correlated, with any shells just under it, and the rest is frozen. It isn't extrapolated to a complete basis.", "thermal_terms": "An ideal gas at 1 bar, of rigid rotors with PBE0-D3(BJ)'s unscaled harmonic vibrations. The entropy of modes under about 100 cm⁻¹ is damped by Grimme's formula. Only one conformer counts, so entropies and free energies of floppy molecules are rough. All the methods share these terms, and the spin–orbit shift.", "charges_and_bond_orders": "Intrinsic charges and spin populations come from the DFT code's own form of intrinsic atomic orbitals, and bond orders are Wiberg–Mayer indices in similar orbitals.", "spin_orbit_coupling": "Only degenerate radicals' first-order lowering is counted, from their PBE0 orbitals, or for a free atom from the DFT code's built-in PBE atom."}, "check_against_measurements": "This reaction counts as unchecked, as the check had too few cases like it. On 36 measured main-group bond enthalpies (nearly all to H, halogens or alkyls, and none of them to Ga or In), ωB97M-V is off by a mean of 10 kJ/mol (3.1%), and passes the marks that were set beforehand.", "check_of_the_search": "Of 139 random reactions that were searched again, with 2.5 times the effort and other random starts, 0 of 263 species and 2 of 32 saddles came out over 4 kJ/mol lower. The largest fall in a barrier was 41 kJ/mol (13%). The reaction enthalpies moved by a mean of 0.1 kJ/mol (0.04%). That leaves out 1 whose repeat hadn't ended.", "products_less_reactants": {"enthalpy_at_298_K_kJ_per_mol": {"ωB97M-V": 308.7, "PBE0-D3(BJ)": 299.4, "r²SCAN-D4": 277.6, "ωB97M(2)": 320.1, "CCSD(T)": 311.1}, "agreement": "The 5 values agree on its sign. They span 42 kJ/mol, or 14% of ωB97M-V's.", "its_parts_kJ_per_mol": {"ωB97M-V electronic energy": 318.9, "spin–orbit shift": 0.0, "PBE0-D3(BJ) zero-point energy": -10.3, "heating to 298 K": 0.1}, "PBE0-D3(BJ)_entropy_at_298_K_J_per_mol_K": 201, "ωB97M-V_Gibbs_energy_at_1_bar_kJ_per_mol": {"298 K": 249, "500 K": 205, "700 K": 162}, "D3(BJ)_dispersion's_part_of_PBE0's_value_kJ_per_mol": 25.1}, "the_broken_bond_in_PBE0-D3(BJ)": {"ligand": "Ph", "distances_Å": {"As–C": 1.953}, "bond_order": 0.94, "relaxed_force_constant_N_per_m": 254, "ligand's_intrinsic_charge_e": -0.18, "ligand's_Bader_charge_e": -0.32, "electronic_energy_to_part_the_unrelaxed_fragments_kJ_per_mol": 325, "their_relaxation_afterwards_kJ_per_mol": {"the rest": -7, "the ligand": -9}}, "ceilings_on_the_rate": {"method": "A rough ceiling, as no path was searched: the equilibrium constant, times the rate at which the two products would rejoin if every collision of hard spheres 5 Å across did so, and at most kT/h. A barrier to rejoining, a change of spin or the need to line up makes the real rate lower, perhaps by powers of ten. It's the forward rate alone, in the high-pressure limit, so a small molecule at a reactor's pressure can be far slower, and a surface far faster. The rates aren't checked against measurements, and an error of 10 kJ/mol changes one 8-fold at 300 °C. The methods share their entropies, whose error can be tenfold too, and isn't in the spread.", "200 °C": {"log10_of_the_rate_per_s": {"ωB97M-V": -13.6, "PBE0-D3(BJ)": -12.6, "r²SCAN-D4": -10.2, "ωB97M(2)": -14.9, "CCSD(T)": -13.9}, "spread_across_methods_in_powers_of_ten": 4.7, "in_ωB97M-V": {"set_by": "the products' parting", "ΔH_kJ_per_mol": 307, "log10_of_the_prefactor_of_exp(−ΔH/RT)_per_s": 20.3}}, "300 °C": {"log10_of_the_rate_per_s": {"ωB97M-V": -7.6, "PBE0-D3(BJ)": -6.8, "r²SCAN-D4": -4.8, "ωB97M(2)": -8.7, "CCSD(T)": -7.9}, "spread_across_methods_in_powers_of_ten": 3.9, "in_ωB97M-V": {"set_by": "the products' parting", "ΔH_kJ_per_mol": 306, "log10_of_the_prefactor_of_exp(−ΔH/RT)_per_s": 20.2}}, "400 °C": {"log10_of_the_rate_per_s": {"ωB97M-V": -3.4, "PBE0-D3(BJ)": -2.7, "r²SCAN-D4": -1.0, "ωB97M(2)": -4.3, "CCSD(T)": -3.6}, "spread_across_methods_in_powers_of_ten": 3.3, "in_ωB97M-V": {"set_by": "the products' parting", "ΔH_kJ_per_mol": 304, "log10_of_the_prefactor_of_exp(−ΔH/RT)_per_s": 20.2}}}, "species": [{"species": "AsPh3", "name": "triphenylarsine", "formula": "C18H15As", "spin": "singlet", "starts_relaxed": {"by the learned potential": 32, "by DFT, until clearly higher": 1}, "in_PBE0-D3(BJ)": {"bonds_to_the_centre": [{"ligand": "Ph", "count": 3, "distances_Å": {"As–C": 1.953}, "bond_order": 0.94, "relaxed_force_constant_N_per_m": 254, "ligand's_intrinsic_charge_e": -0.18}], "angles_degrees": {"C–As–C": [99]}, "centre's_charge_e": {"intrinsic": 0.54, "Bader": 0.96}, "dipole_moment_D": 1.23, "highest_filled_level_eV": -6.45, "orbital_gap_eV": 5.8, "zero_point_energy_kJ_per_mol": 717.8, "entropy_at_298_K_J_per_mol_K": 531, "strongest_harmonic_infrared_bands_[cm⁻¹,km/mol]": [[486, 40], [720, 98], [762, 84], [1475, 36], [3212, 72]], "atoms_Å": "As 0.000 0.000 0.000; C -0.501 2.371 -1.534; C -0.587 3.180 -2.656; C -0.222 2.682 -3.899; C 0.227 1.375 -4.012; C 0.305 0.562 -2.890; C -0.064 1.054 -1.643; H -0.779 2.768 -0.564; H -0.934 4.201 -2.560; H -0.283 3.314 -4.777; H 0.517 0.983 -4.980; H 0.652 -0.459 -2.988; C 2.310 -1.563 -0.665; C 3.036 -2.639 -1.154; C 2.375 -3.748 -1.661; C 0.989 -3.774 -1.679; C 0.262 -2.693 -1.199; C 0.919 -1.578 -0.693; H 2.833 -0.702 -0.262; H 4.119 -2.613 -1.133; H 2.940 -4.592 -2.038; H 0.467 -4.639 -2.072; H -0.821 -2.720 -1.222; C -2.694 -0.550 -1.096; C -3.978 -1.074 -1.032; C -4.405 -1.739 0.107; C -3.547 -1.875 1.189; C -2.267 -1.345 1.128; C -1.827 -0.687 -0.017; H -2.366 -0.036 -1.991; H -4.645 -0.962 -1.878; H -5.407 -2.148 0.154; H -3.876 -2.390 2.083; H -1.603 -1.446 1.981"}}, {"species": "AsPh2", "name": "diphenylarsenic", "formula": "C12H10As", "spin": "doublet", "⟨S²⟩_in_ωB97M-V": 0.761, "starts_relaxed": {"by the learned potential": 32, "by DFT, until clearly higher": 1}, "in_PBE0-D3(BJ)": {"bonds_to_the_centre": [{"ligand": "Ph", "count": 2, "distances_Å": {"As–C": 1.931}, "bond_order": 1.02, "relaxed_force_constant_N_per_m": 255, "ligand's_intrinsic_charge_e": -0.17}], "angles_degrees": {"C–As–C": [101]}, "centre's_charge_e": {"intrinsic": 0.34, "Bader": 0.66}, "centre's_intrinsic_spin_population": 0.87, "dipole_moment_D": 1.35, "highest_filled_level_eV": -5.53, "orbital_gap_eV": 2.81, "zero_point_energy_kJ_per_mol": 477.0, "entropy_at_298_K_J_per_mol_K": 444, "strongest_harmonic_infrared_bands_[cm⁻¹,km/mol]": [[715, 72], [755, 66], [1473, 23], [3201, 35], [3213, 39]], "atoms_Å": "As 0.000 0.000 0.000; C 0.283 -0.981 2.672; C 0.048 -1.799 3.765; C -0.932 -2.779 3.701; C -1.674 -2.937 2.538; C -1.445 -2.115 1.447; C -0.467 -1.119 1.502; H 1.052 -0.218 2.729; H 0.631 -1.672 4.669; H -1.116 -3.421 4.554; H -2.433 -3.707 2.480; H -2.027 -2.250 0.543; C -2.929 0.254 -0.137; C -4.123 0.481 -0.801; C -4.136 0.659 -2.178; C -2.945 0.616 -2.889; C -1.749 0.395 -2.226; C -1.725 0.199 -0.843; H -2.930 0.123 0.938; H -5.049 0.524 -0.240; H -5.072 0.833 -2.694; H -2.948 0.756 -3.963; H -0.822 0.366 -2.789"}}, {"species": "Ph", "name": "phenyl radical", "formula": "C6H5", "smiles": "[c]1ccccc1", "spin": "doublet", "⟨S²⟩_in_ωB97M-V": 0.759}], "run_times": ["search over shapes, conformers and spins, with the learned potential OrbMol-v2, 3 runs (11 to 34 atoms): 17 to 318 s each on 4 vCPUs (AMD EPYC).", "PBE0-D3(BJ) relaxations and vibrations, in the DFT code, 2 runs (23 to 34 atoms): 182 to 332 s each on 16 vCPUs (AMD EPYC).", "single points in four functionals, with PBE0's charges and bond orders, in the DFT code, 2 runs (23 to 34 atoms): 94 to 248 s each on 16 vCPUs (AMD EPYC).", "PBE0-D3(BJ) relaxations and vibrations, in the DFT code (11 atoms): 28 s on 4 vCPUs (AMD EPYC).", "single points in four functionals, with PBE0's charges and bond orders, in the DFT code (11 atoms): 41 s on 4 vCPUs (AMD EPYC).", "CCSD(T) in a triple-zeta basis, and MP2 in a quadruple-zeta one, in the DFT code, 2 runs (23 to 34 atoms): 85 to 109 s each on one H200.", "CCSD(T) in a triple-zeta basis, and MP2 in a quadruple-zeta one, in the DFT code (11 atoms): 76 s on 16 vCPUs (AMD EPYC).", "PBE0-D3(BJ) single points of the two unrelaxed fragments, in the DFT code (23 atoms): 9 s on 16 vCPUs (AMD EPYC)."]}